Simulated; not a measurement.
{"formula": "Ba2Pd4Sn3Ge", "space_group": "P-4m2", "property": "optical response and colour of a metal", "method": {"name": "r²SCAN", "program": "dft", "known_error": "In our tests on 21 metals, its reflectance near 633 nm missed the measured one by 4 percentage points in the median, but by 19 to 28 in copper, TiN and AuAl₂, and in an earlier test by 38 in VN."}, "notes": ["The spectrum is that of independent particles, without local fields or spin–orbit coupling. The free electrons' damping isn't calculated, but taken as 0.1 eV. The transitions between bands are smeared by 0.1 eV, and their lifetimes, which would smooth peaks and dips, are left out.", "A reflectance is a flat surface's at normal incidence, and the colour is that of its mirror reflection in daylight. They and ε are means over polarisations. The film is free-standing and has that mean ε, and the sunlight is AM1.5G. The sphere is far smaller than the wavelength, and a value for a range is a mean over photon energy.", "The lowest plasmon is taken as the first energy at which ε₁ rises through zero with an ε₂ under 2, or under 5 if that zero is sharp. The strongest peak of energy loss can lie far higher. Over 8 eV ε₁ often grazes zero, so the plasmon can be many eV wide, and another zero could have counted. Its energy hasn't been tested against measurement."], "values": {"unscreened_plasma_energy_of_free_electrons_eV": 4.33, "least_unscreened_plasma_energy_over_polarisations_eV": 2.72, "polarisation_of_plasmon_and_onset": "across c", "lowest_plasmon_eV": 11.43, "interband_onset_eV": null, "reflectance_percent": {"450 nm": 35, "550 nm": 63, "633 nm": 67, "650 nm": 67}, "permittivity_at_633_nm": {"ε1": -9.5, "ε2": 10}, "interband_ε2": {"0.5 eV": 53, "0.75 eV": 62, "1 eV": 36, "1.25 eV": 25, "1.5 eV": 19, "2 eV": 9.6, "3 eV": 5.4, "5 eV": 6.3}, "plasmonic_quality_−ε1/ε2_at_633_nm": 0.92, "colour_CIELAB": {"L*": 83, "a*": -5, "b*": 24, "C*": 24}, "sunlight_absorbed_by_an_opaque_piece_percent": 35, "daylight_through_a_10_nm_film_percent": 46, "width_of_hyperbolic_range_eV": 0.0, "absorption_of_a_small_sphere_in_water_um2_per_um3": {"400 to 700 nm": 35, "700 to 1350 nm": 4.8}, "mean_interband_ε2_from_800_to_2500_nm": 39}, "structure": {"cell": {"a": 4.711, "c": 10.723}, "sites": [["Ba", "2g", 0, 0.5, 0.2546], ["Pd", "1a", 0, 0, 0], ["Pd", "1b", 0.5, 0.5, 0], ["Pd", "2g", 0, 0.5, 0.6198], ["Sn", "1c", 0.5, 0.5, 0.5], ["Sn", "2g", 0, 0.5, 0.8798], ["Ge", "1d", 0, 0, 0.5]], "relaxed_in": "r²SCAN", "starting_structure": "a calculated one from the Alexandria database"}, "ground_state": {"method": "r²SCAN", "program": "dft", "energy_above_hull_meV_per_atom": 34, "magnetic_order": "none"}, "notes_on_the_results": {"notes": ["The free electrons' plasma energy is 4.33 eV (4.9 across c and 2.7 along c). The plasmon is given for light polarised across c, where the crystal conducts best. That polarisation's ε₁ first rises through zero at 3.20 eV, but with an ε₂ of 5.7 that is too damped to count as a plasmon. The lowest zero that is sharp, or has little loss, is the plasmon at 11.43 eV.", "Up to 8 eV, the mean ε₂ of the transitions between bands has a local peak of 7.7 at 4.5 eV. For light polarised across c, the ε₂ of the transitions between bands is already over 1 at 0.3 eV, the lowest energy that is looked at, so no onset is given. A clear window, in which it stays under 1 just above the plasmon, is looked for only where the plasmon lies under 5 eV.", "Between 0.5 and 5 eV, a small sphere of it in water absorbs with its most prominent peak at 2.60 eV, where its cross-section for each volume is 60 μm² per μm³ and ε is −2.5 + 3.6i for the polarisation that absorbs most. The sphere's plasmon needs ε₁ near −3.5 and a small ε₂.", "From 7.16 eV to 7.59 eV, ε₁ is negative for one polarisation and positive for another, and that is the widest of several such stretches. But to count as hyperbolic it has to be larger in size than ε₂ in both, and no such range is 0.05 eV wide. Within that stretch it comes nearest at 7.40 eV, where ε is −0.78 + 4.4i across c and 0.43 + 4.0i along c."]}, "run_times": {"this_property": ["r²SCAN single point with independent-particle optics (10 atoms, 256 k-points, 128-point k-mesh for the optics, 175 bands, k·p interpolation between the k-points): 2.8 min on 4 vCPUs (AMD EPYC)."]}}